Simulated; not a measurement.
{"formula": "CuInS2", "space_group": "Pnma", "property": "electric field gradients and quadrupole couplings", "method": {"name": "r²SCAN", "program": "dft", "known_error": "In our tests on 74 crystals, 83 quadrupole couplings of various elements lay typically 10% from the measured ones, and within 25% four times in five, though small ones can be far off."}, "notes": ["The gradients are for atoms at rest. Vzz is the tensor's principal value of largest size. A coupling is the size of eQVzz/h, for the isotope's tabulated quadrupole moment Q (Stone, IAEA, INDC(NDS)-0833, 2021). A site's number counts its element's sites in the structure's order.", "Spin–orbit coupling is left out, which can move the gradients at and beside In. In our tests it moved some heavy elements' by next to nothing, and Bi's in Bi₂Se₃ by over half.", "The remaining notes are on the crystal's structure and ground state.", "r²SCAN puts Cu's and Ag's filled d levels too high, so such a compound's gap is typically 0.6 to 1.1 eV too narrow, and can close."], "caution": "Some of these results are doubtful; see the notes after them.", "values": {"sites": {"Cu": {"Vzz_1e21_V_per_m2": -5.96, "asymmetry": 0.19, "Vzz_axis": "towards a neighbouring S", "isotope": "63Cu", "quadrupole_coupling_size_MHz": 31.7, "highest_NQR_line_MHz": 16.0}, "In": {"Vzz_1e21_V_per_m2": 2.08, "asymmetry": 0.81, "isotope": "115In", "quadrupole_coupling_size_MHz": 38.9, "highest_NQR_line_MHz": 6.12}, "S1": {"Vzz_1e21_V_per_m2": -3.79, "asymmetry": 0.38, "isotope": "33S", "quadrupole_coupling_size_MHz": 6.36, "highest_NQR_line_MHz": 3.26}, "S2": {"Vzz_1e21_V_per_m2": 4.51, "asymmetry": 0.91, "isotope": "33S", "quadrupole_coupling_size_MHz": 7.56, "highest_NQR_line_MHz": 4.27}}}, "structure": {"cell": {"a": 12.884, "b": 3.835, "c": 6.325}, "sites": [["Cu", "4c", 0.0583, 0.25, 0.0708], ["In", "4c", 0.3599, 0.25, 0.0218], ["S", "4c", 0.0353, 0.25, 0.7269], ["S", "4c", 0.2008, 0.25, 0.2727]], "relaxed_in": "r²SCAN", "starting_structure": "a calculated one from the Open Quantum Materials Database"}, "ground_state": {"method": "r²SCAN", "program": "dft", "energy_above_hull_meV_per_atom": 66, "magnetic_order": "none"}, "notes_on_the_results": {"notes": ["By Löwdin's projections, Cu's d orbitals hold 9.79 electrons, and dxy + dx²−y² − (dxz + dyz)/2 − dz² is +0.06, with z along the axis of Vzz. These counts move charge from anions to cations, so they compare only between sites with like neighbours, and to about 0.03 electron. A positive imbalance makes Vzz more positive, but uneven p orbitals, which aren't counted, often outweigh it.", "Where the asymmetry is near 1, Vzz's sign and axis say little.", "The remaining notes are on the crystal's structure and ground state.", "The crystal lies 66 meV per atom above another structure of this formula, a measured one (COD 9009929) in space group I-42d."]}, "run_times": {"this_property": ["r²SCAN single point with electric field gradients (16 atoms, 112 k-points): 17 s on 4 vCPUs (AMD EPYC).", "r²SCAN single point (16 atoms, 112 k-points): 27 s on 4 vCPUs (AMD EPYC).", "Together these used 2.9 vCPU-minutes."]}}